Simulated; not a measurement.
{"formula": "AlB2", "space_group": "P6/mmm", "property": "optical response and colour of a metal", "method": {"name": "r²SCAN", "program": "dft", "known_error": "In our tests on 21 metals, its reflectance near 633 nm missed the measured one by 4 percentage points in the median, but by 19 to 28 in copper, TiN and AuAl₂, and in an earlier test by 38 in VN."}, "notes": ["The spectrum is that of independent particles, without local fields or spin–orbit coupling. The free electrons' damping isn't calculated, but taken as 0.1 eV. The transitions between bands are smeared by 0.1 eV, and their lifetimes, which would smooth peaks and dips, are left out.", "The lowest plasmon is taken as the first energy at which ε₁ rises through zero with an ε₂ under 2, or under 5 if that zero is sharp. The strongest peak of energy loss can lie far higher."], "structure": {"cell": {"a": 2.993, "c": 3.269}, "sites": [["Al", "1a", 0, 0, 0], ["B", "2d", "1/3", "2/3", 0.5]], "relaxed_in": "r²SCAN", "starting_structure": "a calculated one from the Materials Project"}, "values": {"unscreened_plasma_energy_of_free_electrons_eV": 9.19, "least_unscreened_plasma_energy_over_polarisations_eV": 8.44, "polarisation_of_plasmon_and_onset": "along c", "lowest_plasmon_eV": 3.1, "interband_onset_eV": 3.8, "width_of_clear_window_above_plasmon_eV": 0.7, "reflectance_percent": {"450 nm": 45, "550 nm": 55, "633 nm": 75, "650 nm": 79}, "permittivity_at_633_nm": {"ε1": -10, "ε2": 3.5}, "dip_in_reflectance": {"wavelength_nm": 390, "reflectance_percent": 28}, "interband_ε2": {"0.5 eV": 2.3, "0.75 eV": 1.9, "1 eV": 1.8, "1.25 eV": 1.7, "1.5 eV": 1.8, "2 eV": 2.4, "3 eV": 2.2, "5 eV": 10}, "plasmonic_quality_−ε1/ε2_at_633_nm": 3.0, "colour_CIELAB": {"L*": 81, "a*": 5, "b*": 13, "C*": 14}, "sunlight_absorbed_by_an_opaque_piece_percent": 23, "daylight_through_a_10_nm_film_percent": 52, "width_of_hyperbolic_range_eV": 0.17, "absorption_of_a_small_sphere_in_water_um2_per_um3": {"400 to 700 nm": 36, "700 to 1350 nm": 1.9}, "mean_interband_ε2_from_800_to_2500_nm": 1.9}, "ground_state": {"method": "r²SCAN", "program": "dft", "energy_above_hull_meV_per_atom": 18, "magnetic_order": "none"}, "notes_on_the_results": {"notes": ["A reflectance is a flat surface's at normal incidence, and the colour is that of its mirror reflection in daylight. They and ε are means over polarisations. The film is free-standing, and the sunlight is AM1.5G. The sphere is far smaller than the wavelength, and a value for a range is a mean over photon energy. The dip is the lowest clear local minimum from 390 to 750 nm, and its place is only rough.", "The crystal is so anisotropic that the film is calculated from the whole tensor of ε, and not from its mean. The film's value is the daylight that passes through flat grains which are much wider than the wavelength, averaged over all their orientations, for unpolarised light that falls face on. A single crystal 10 nm thick would pass 49 to 56%, depending on its orientation. A film whose grains are far smaller than its thickness would pass 53%, by Bruggeman's effective medium. We haven't tested either model of the grains against a measured film, and grains of a size between them can give a value outside both.", "The free electrons' plasma energy is 9.19 eV (8.4 across c and 10.5 along c). The plasmon is given for light polarised along c, where the crystal conducts best. With the transitions between bands, the lowest plasmon lies at 3.10 eV, where that polarisation's ε₁ rises through zero and ε₂, with the free electrons' part, is 0.69. By axis, the lowest plasmons are: none under 8 eV (a zero at 2.30 eV is too damped) across c and 3.10 eV along c.", "Up to 8 eV, the mean ε₂ of the transitions between bands has 5 peaks, of which the lowest in energy and the most prominent are 4.6 at 2.4 eV, 12 at 3.4 eV, 14 at 4.8 eV and 15 at 7.0 eV. For light polarised along c, the ε₂ of the transitions between bands first reaches 1 at 3.80 eV. It stays under 1 from the plasmon up to 3.80 eV, which is a clear window of 0.70 eV.", "At 633 nm, by axis, ε is −5.6 + 4.4i across c and −20 + 1.6i along c. Depending on the polarisation, it reflects 65% across c and 97% along c, a contrast of 32 points.", "Between 0.5 and 5 eV, a small sphere of it in water absorbs with its most prominent peak at 2.80 eV, where its cross-section for each volume is 145 μm² per μm³ and ε is −3.5 + 0.78i for the polarisation that absorbs most. The sphere's plasmon needs ε₁ near −3.5 and a small ε₂.", "From 2.87 eV to 3.04 eV the crystal is hyperbolic: ε₁ is negative for one polarisation and positive for another, and in both larger in size than ε₂. The loss matters least at 2.97 eV, where ε is 6.7 + 3.3i across c and −1.5 + 0.72i along c. Its lower end is set by the positive ε₁, where ε is 3.4 + 3.7i across c. Its upper end is set by the negative ε₁, where ε is −0.60 + 0.70i along c."]}, "run_times": {"this_property": ["r²SCAN single point with independent-particle optics (3 atoms, 2,925 k-points, 10 empty bands): 2.5 min on 4 vCPUs (AMD EPYC)."]}}